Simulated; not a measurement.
{"formula": "ZrCo6Si4", "space_group": "P-6m2", "property": "electric field gradients and quadrupole couplings", "method": {"name": "r²SCAN", "program": "dft", "known_error": "In our tests on 74 crystals, none a known magnet or with a U, 83 quadrupole couplings lay typically 10% from the measured ones, but small ones can be far off, and in four salts with nearly degenerate d orbitals Fe's Mössbauer splittings were mostly 1.6 to 3 times too large."}, "notes": ["The gradients are for atoms at rest. Vzz is the tensor's principal value of largest size. A coupling is the size of eQVzz/h, for the isotope's tabulated quadrupole moment Q (Stone, IAEA, INDC(NDS)-0833, 2021). A site's number counts its element's sites in the structure's order.", "The gradients are those of the magnetic state, whose order, uneven filling of the orbitals or slight distortion can give a site a gradient or an asymmetry that the structure's symmetry forbids. Where it makes a site's atoms differ, the largest is given. An NQR line leaves out the hyperfine field of that order, which would split it.", "The remaining notes are on the crystal's structure and ground state.", "r²SCAN can give a metal moments that are too large, or that the real one lacks, and can choose the wrong order."], "caution": "Some of these results are doubtful; see the notes after them.", "structure": {"cell": {"a": 6.477, "c": 3.554}, "sites": [["Zr", "1a", 0, 0, 0], ["Co", "3j", 0.534, 0.466, 0], ["Co", "3k", 0.2034, 0.7966, 0.5], ["Si", "1c", "1/3", "2/3", 0], ["Si", "3k", 0.8022, 0.1978, 0.5]], "relaxed_in": "r²SCAN", "starting_structure": "a guess, made by putting other elements into another crystal's structure, and relaxing or resizing it with learned potentials"}, "values": {"sites": {"Zr": {"Vzz_1e21_V_per_m2": -5.49, "asymmetry": 0.0, "isotope": "91Zr", "quadrupole_coupling_size_MHz": 23.3, "highest_NQR_line_MHz": 7.0}, "Co1": {"Vzz_1e21_V_per_m2": 3.73, "asymmetry": 0.14, "Vzz_axis": "at right angles to c", "isotope": "59Co", "quadrupole_coupling_size_MHz": 37.9, "highest_NQR_line_MHz": 8.1}, "Co2": {"Vzz_1e21_V_per_m2": -1.22, "asymmetry": 0.31, "Vzz_axis": "at right angles to c", "isotope": "59Co", "quadrupole_coupling_size_MHz": 12.4, "highest_NQR_line_MHz": 2.64}, "Si1": {"Vzz_1e21_V_per_m2": -0.53, "asymmetry": 0.0}, "Si2": {"Vzz_1e21_V_per_m2": 3.47, "asymmetry": 0.19}}}, "ground_state": {"method": "r²SCAN", "program": "dft", "energy_above_hull_meV_per_atom": 0, "magnetic_order": "antiferromagnetic"}, "notes_on_the_results": {"notes": ["By Löwdin's projections, Co1's d orbitals hold 8.04 electrons, and dxy + dx²−y² − (dxz + dyz)/2 − dz² is +0.08, with z along the axis of Vzz; Co2's d orbitals hold 7.98 electrons, and dxy + dx²−y² − (dxz + dyz)/2 − dz² is −0.03, with z along the axis of Vzz. These counts move charge from anions to cations, so they compare only between sites with like neighbours, and to about 0.03 electron. A positive imbalance makes Vzz more positive, but uneven p orbitals, which aren't counted, often outweigh it.", "At Zr, Si1 and Si2, a coarser mesh of k-points may change the gradient by up to a quarter, or by 0.04 × 10²¹ V/m² where it is small."]}, "run_times": {"this_property": ["r²SCAN single point with electric field gradients, 2 runs (22 atoms, spin-polarised): 39 s (448 k-points) and 59 s (900 k-points) on 16 vCPUs (AMD EPYC).", "r²SCAN single point (22 atoms, 448 k-points, spin-polarised): 55 s on 16 vCPUs (AMD EPYC).", "Together these used 41 vCPU-minutes."]}}